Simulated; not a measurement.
{"material": "BaTiO₃/PbSnO₃ on BaTiO₃(001)", "family": "junctions of perovskite oxides", "design": {"substrate": "BaTiO3", "face": "001", "first": "BaTiO3", "second": "PbSnO3"}, "junction": "BaTiO₃/PbSnO₃ on BaTiO₃(001)", "structure": "perovskite", "substrate": "BaTiO₃", "face": "(001)", "method": {"program": "dft", "version": "0.2.0 for most permittivities and relaxations of superlattices", "settings": "PAW at 520 eV. Each layer is relaxed in r²SCAN as a strained bulk crystal. Its band edges are those of a dielectric-dependent hybrid, which is PBE0 with its share of exact exchange set once to the inverse of the layer's electronic permittivity in r²SCAN. r²SCAN adds the shifts from a finer k-mesh and from spin–orbit coupling. The potentials at the atoms of an r²SCAN superlattice line up the two layers, whose middles are held while the interfaces relax, and the barriers are the mean of its two interfaces'."}, "check_against_measurements": {"summary": "The barrier for holes was compared with five measured junctions (Schafranek et al., 2011; Treske et al., 2015; Baniecki et al., 2017; Kim et al., 2019; Hoffmann et al., 2026), which are too few for a verdict. Two of the five are photoemission values that their authors think 0.3 and 0.4 eV too small, and two more junctions were left out since laboratories disagree. Its mean error was 0.58 eV in a value, more than the measured values' mean size of 0.34 eV, and 0.43 eV in a change between two junctions, which beats predicting no change (0.73 eV) only through one of the five. Two barriers calculated as 1.1 eV were measured as 0.16 and 0.30 eV, and one calculated as −0.54 eV as 0.15 eV. HSE06, which hadn't been chosen beforehand, did better on the same five, with 0.37 eV in a value and 0.16 eV in a change. The barrier for electrons did worse than predicting no change, with a mean error of 1.2 eV on six junctions, whose values were derived from valence offsets and gaps, or from tunnelling fits that their authors call underestimates (Kim et al., 2017 and 2019; Cho et al., 2021). Alloys and the gaps are unchecked.", "properties": {"barrier for holes": {"bar": "missed, with too few cases, an error in a change of 0.43 eV, against a bar of 0.35 and 0.73 for predicting no change, and an error in a value of 0.58 eV, against a bar of 0.17", "least_change_taken_as_resolved": "0.75 eV"}}, "failed": {"barrier for electrons": "an error in a change of 0.83 eV, against a bar of 0.13 and 0.27 for predicting no change"}}, "warnings": "An alloy is one small ordered cell, the interfaces are undoped, and the atoms don't vibrate. Whether a layer could be grown, or would relax its strain, separate or take another structure, is untested. Each bulk layer keeps a centre of inversion, so a ferroelectric is calculated unpolarised. The superlattice's free planes can polarise. In five junctions with a titanate, barring their moves in the plane changed the r²SCAN line-up by up to 0.05 eV. Relaxed in the DFT code's r²SCAN, eleven alloys' lattice constants lay from 0.1% below to 0.8% above the interpolated ones, so an alloy's strains can be out by that much. Two B cations in equal amounts are in rock-salt order, whose gap may be far from a random alloy's. The layers share an AO plane at one interface and a BO₂ plane at the other, and the barriers are the mean of the two. Those planes leave no charge even where the cations' valences differ, so any electron gas is left out.", "definitions": "The barrier for electrons is the second layer's conduction edge less the first's, and that for holes is the first's valence edge less the second's. Of the four methods, the last is the result, and the only one that the check against measurements speaks of. The substrate only sets the lattice in the plane. Strain is positive under tension, against a lattice that in an alloy is interpolated linearly between calculated ones.", "barriers_from_the_first_layer_into_the_second_eV": {"r²SCAN": {"electrons": 0.372, "holes": -0.183}, "HSE06": {"electrons": 0.179, "holes": -0.359}, "dielectric-dependent hybrid": {"electrons": 0.219, "holes": -0.229}, "that hybrid with spin–orbit coupling": {"electrons": 0.205, "holes": -0.212}}, "calculated_alignment": "staggered (type II)", "layers": [{"material": "BaTiO₃", "is_an_ordered_model_of_an_alloy": false, "strains_along_the_cell_vectors_in_the_plane_percent": [0.0, 0.0], "principal_strains_in_the_plane_percent": [0.0, 0.0], "strain_along_the_growth_percent": -0.01, "mean_bonds_A": {"Ti–O": 1.997}, "mean_B_O_B_angles_degrees": {"in the plane": 180.0, "across the plane": 180.0}, "electronic_permittivity_r2scan": 6.04, "share_of_exact_exchange": 0.165, "orbitals_of_the_edges_r2scan": {"valence": {"O 2p": 1.0}, "conduction": {"Ti 3d": 1.0}}, "gap_eV": {"r²SCAN": 2.173, "HSE06": 3.222, "dielectric-dependent hybrid": 3.203, "that hybrid with spin–orbit coupling": 3.187}, "structure_before_relaxing_A": {"symbols": ["O", "O", "O", "O", "O", "O", "O", "O", "O", "O", "O", "O", "Ti", "Ti", "Ti", "Ti", "Ba", "Ba", "Ba", "Ba"], "cell": [[5.649, 0.0, 0.0], [0.0, 5.649, 0.0], [0.0, 0.0, 7.988]], "positions": [[1.271025, 1.553475, -0.199722], [4.095525, 1.271025, 0.199722], [1.553475, 4.377975, -0.199722], [4.377975, 4.095525, 0.199722], [0.282418, 0.0, 1.997], [2.542082, 2.8245, 1.997], [1.271025, 1.553475, 4.193722], [4.095525, 1.271025, 3.794278], [1.553475, 4.377975, 4.193722], [4.377975, 4.095525, 3.794278], [-0.282418, 0.0, 5.991], [3.106918, 2.8245, 5.991], [0.0, 0.0, 0.0], [2.8245, 2.8245, 0.0], [0.0, 0.0, 3.994], [2.8245, 2.8245, 3.994], [2.8245, 0.0, 1.997], [0.0, 2.8245, 1.997], [2.8245, 0.0, 5.991], [0.0, 2.8245, 5.991]]}, "structure_after_relaxing_A": {"symbols": ["O", "O", "O", "O", "O", "O", "O", "O", "O", "O", "O", "O", "Ti", "Ti", "Ti", "Ti", "Ba", "Ba", "Ba", "Ba"], "cell": [[5.649, 0.0, 0.0], [0.0, 5.649, 0.0], [0.0, 0.0, 7.987592]], "positions": [[1.412402, 1.412211, 7.987475], [4.236902, 1.412289, 0.000116], [1.412098, 4.236711, 7.987475], [4.236598, 4.236789, 0.000116], [0.000198, -4.3e-05, 1.996898], [2.824302, 2.824457, 1.996898], [1.412402, 1.412211, 3.993912], [4.236902, 1.412289, 3.99368], [1.412098, 4.236711, 3.993912], [4.236598, 4.236789, 3.99368], [5.648802, 4.3e-05, 5.990694], [2.824698, 2.824543, 5.990694], [0.0, 0.0, -0.0], [2.8245, 2.8245, -0.0], [-0.0, 0.0, 3.993796], [2.8245, 2.8245, 3.993796], [2.824537, -9e-06, 1.996898], [-3.7e-05, 2.824491, 1.996898], [2.824463, 9e-06, 5.990694], [3.7e-05, 2.824509, 5.990694]]}}, {"material": "PbSnO₃", "is_an_ordered_model_of_an_alloy": false, "strains_along_the_cell_vectors_in_the_plane_percent": [-1.91, -1.91], "principal_strains_in_the_plane_percent": [-1.91, -1.91], "strain_along_the_growth_percent": 2.35, "mean_bonds_A": {"Sn–O": 2.057}, "mean_B_O_B_angles_degrees": {"in the plane": 157.1, "across the plane": 167.9}, "electronic_permittivity_r2scan": 5.57, "share_of_exact_exchange": 0.18, "orbitals_of_the_edges_r2scan": {"valence": {"O 2p": 0.756, "Pb 6s": 0.225, "Pb 6p": 0.008}, "conduction": {"O 2s": 0.135, "O 2p": 0.244, "Sn 5s": 0.579, "Pb 6s": 0.041}}, "gap_eV": {"r²SCAN": 2.361, "HSE06": 3.041, "dielectric-dependent hybrid": 3.194, "that hybrid with spin–orbit coupling": 3.181}, "structure_before_relaxing_A": {"symbols": ["O", "O", "O", "O", "O", "O", "O", "O", "O", "O", "O", "O", "Sn", "Sn", "Sn", "Sn", "Pb", "Pb", "Pb", "Pb"], "cell": [[5.649, 0.0, 0.0], [0.0, 5.649, 0.0], [0.0, 0.0, 8.238783]], "positions": [[1.271025, 1.553475, -0.205981], [4.095525, 1.271025, 0.205981], [1.553475, 4.377975, -0.205981], [4.377975, 4.095525, 0.205981], [0.282434, 0.0, 2.059696], [2.542066, 2.8245, 2.059696], [1.553475, 1.271025, 4.325373], [4.377975, 1.553475, 3.91341], [1.271025, 4.095525, 4.325373], [4.095525, 4.377975, 3.91341], [-0.282434, 0.0, 6.179087], [3.106934, 2.8245, 6.179087], [0.0, 0.0, 0.0], [2.8245, 2.8245, 0.0], [0.0, 0.0, 4.119392], [2.8245, 2.8245, 4.119392], [2.8245, 0.0, 2.059696], [0.0, 2.8245, 2.059696], [2.8245, 0.0, 6.179087], [0.0, 2.8245, 6.179087]]}, "structure_after_relaxing_A": {"symbols": ["O", "O", "O", "O", "O", "O", "O", "O", "O", "O", "O", "O", "Sn", "Sn", "Sn", "Sn", "Pb", "Pb", "Pb", "Pb"], "cell": [[5.649, 0.0, 0.0], [0.0, 5.649, 0.0], [0.0, -0.065242, 8.335271]], "positions": [[1.135189, 1.622521, 8.232609], [3.959689, 1.136737, 0.102662], [1.689311, 4.447021, 8.232609], [4.513811, 3.961237, 0.102662], [0.220636, -0.01631, 2.083818], [2.603864, 2.80819, 2.083818], [1.689311, 1.104116, 4.270298], [4.513811, 1.655142, 4.064973], [1.135189, 3.928616, 4.270298], [3.959689, 4.479642, 4.064973], [5.428364, -0.048931, 6.251453], [3.045136, 2.775569, 6.251453], [0.0, 0.0, -0.0], [2.8245, 2.8245, 0.0], [0.0, -0.032621, 4.167635], [2.8245, 2.791879, 4.167635], [2.761956, -0.01631, 2.083818], [0.062544, 2.80819, 2.083818], [2.887044, -0.048931, 6.251453], [-0.062544, 2.775569, 6.251453]]}}], "superlattice": {"thicknesses_A": {"BaTiO₃": 22.0, "PbSnO₃": 27.1}, "atoms_held": [1, 3, 6, 8, 11, 14, 17, 20, 23, 26, 29, 31, 34, 36, 39, 42, 45, 48, 51, 53, 56, 59, 63, 66, 70, 73, 76, 79, 82, 85, 89, 92, 95, 98, 102, 105, 108, 111, 115, 118], "structure_before_relaxing_A": {"symbols": ["O", "O", "O", "O", "O", "O", "O", "O", "O", "O", "O", "O", "O", "O", "O", "O", "O", "O", "O", "O", "O", "O", "O", "O", "O", "O", "O", "O", "O", "O", "O", "O", "O", "Ti", "Ti", "Ti", "Ti", "Ti", "Ti", "Ti", "Ti", "Ti", "Ti", "Ti", "Ba", "Ba", "Ba", "Ba", "Ba", "Ba", "Ba", "Ba", "Ba", "Ba", "Ba", "O", "O", "O", "O", "O", "O", "O", "O", "O", "O", "O", "O", "O", "O", "O", "O", "O", "O", "O", "O", "O", "O", "O", "O", "O", "O", "O", "O", "O", "O", "O", "O", "O", "O", "O", "O", "O", "O", "O", "Sn", "Sn", "Sn", "Sn", "Sn", "Sn", "Sn", "Sn", "Sn", "Sn", "Sn", "Sn", "Sn", "Pb", "Pb", "Pb", "Pb", "Pb", "Pb", "Pb", "Pb", "Pb", "Pb", "Pb", "Pb", "Pb"], "cell": [[5.649, 0.0, 0.0], [0.0, 5.649, 0.0], [0.0, -0.212036, 49.055509]], "positions": [[1.412402, 1.200175, 49.055392], [1.412402, 1.412211, 7.987475], [1.412402, 1.412211, 15.975067], [4.236902, 1.412289, 7.987708], [4.236902, 1.412289, 15.9753], [1.412098, 4.024675, 49.055392], [1.412098, 4.236711, 7.987475], [1.412098, 4.236711, 15.975067], [4.236598, 4.236789, 7.987708], [4.236598, 4.236789, 15.9753], [0.000198, -4.3e-05, 1.996898], [0.000198, -4.3e-05, 9.98449], [0.000198, -4.3e-05, 17.972082], [2.824302, 2.824457, 1.996898], [2.824302, 2.824457, 9.98449], [2.824302, 2.824457, 17.972082], [1.412402, 1.412211, 3.993912], [1.412402, 1.412211, 11.981504], [1.412402, 1.412211, 19.969096], [4.236902, 1.412289, 3.99368], [4.236902, 1.412289, 11.981272], [4.236902, 1.412289, 19.968864], [1.412098, 4.236711, 3.993912], [1.412098, 4.236711, 11.981504], [1.412098, 4.236711, 19.969096], [4.236598, 4.236789, 3.99368], [4.236598, 4.236789, 11.981272], [4.236598, 4.236789, 19.968864], [5.648802, 4.3e-05, 5.990694], [5.648802, 4.3e-05, 13.978286], [2.824698, 2.824543, 5.990694], [2.824698, 2.824543, 13.978286], [2.824698, 2.824543, 21.965878], [-0.0, -0.0, 0.0], [-0.0, -0.0, 7.987592], [-0.0, -0.0, 15.975184], [2.8245, 2.8245, 7.987592], [2.8245, 2.8245, 15.975184], [-0.0, -0.0, 3.993796], [-0.0, -0.0, 11.981388], [-0.0, -0.0, 19.96898], [2.8245, 2.8245, 3.993796], [2.8245, 2.8245, 11.981388], [2.8245, 2.8245, 19.96898], [2.824537, -9e-06, 1.996898], [2.824537, -9e-06, 9.98449], [2.824537, -9e-06, 17.972082], [5.648963, 2.824491, 1.996898], [5.648963, 2.824491, 9.98449], [5.648963, 2.824491, 17.972082], [2.824463, 9e-06, 5.990694], [2.824463, 9e-06, 13.978286], [3.7e-05, 2.824509, 5.990694], [3.7e-05, 2.824509, 13.978286], [3.7e-05, 2.824509, 21.965878], [1.135189, 1.671452, 23.947034], [1.135189, 1.60621, 32.282305], [1.135189, 1.540968, 40.617576], [3.959689, 1.120426, 24.152358], [3.959689, 1.055184, 32.487629], [3.959689, 0.989942, 40.8229], [3.959689, 1.136737, 0.102662], [1.689311, 4.495952, 23.947034], [1.689311, 4.43071, 32.282305], [1.689311, 4.365468, 40.617576], [4.513811, 3.944926, 24.152358], [4.513811, 3.879684, 32.487629], [4.513811, 3.814442, 40.8229], [4.513811, 3.961237, 0.102662], [0.220636, -0.032621, 26.133514], [0.220636, -0.097863, 34.468785], [0.220636, -0.163105, 42.804056], [2.603864, 2.791879, 26.133514], [2.603864, 2.726637, 34.468785], [2.603864, 2.661395, 42.804056], [1.689311, 1.087805, 28.319994], [1.689311, 1.022563, 36.655265], [1.689311, 0.957321, 44.990536], [4.513811, 1.638831, 28.114669], [4.513811, 1.573589, 36.44994], [4.513811, 1.508347, 44.785211], [1.135189, 3.912305, 28.319994], [1.135189, 3.847063, 36.655265], [1.135189, 3.781821, 44.990536], [3.959689, 4.463331, 28.114669], [3.959689, 4.398089, 36.44994], [3.959689, 4.332847, 44.785211], [5.428364, 0.0, 21.965878], [5.428364, -0.065242, 30.301149], [5.428364, -0.130484, 38.63642], [5.428364, -0.195726, 46.971691], [3.045136, 2.759258, 30.301149], [3.045136, 2.694016, 38.63642], [3.045136, 2.628774, 46.971691], [-0.0, -0.016311, 24.049696], [-0.0, -0.081553, 32.384967], [-0.0, -0.146795, 40.720238], [2.8245, 2.808189, 24.049696], [2.8245, 2.742947, 32.384967], [2.8245, 2.677705, 40.720238], [2.8245, 2.8245, 0.0], [-0.0, -0.048932, 28.217331], [-0.0, -0.114174, 36.552602], [-0.0, -0.179416, 44.887873], [2.8245, 2.775568, 28.217331], [2.8245, 2.710326, 36.552602], [2.8245, 2.645084, 44.887873], [2.761956, -0.032621, 26.133514], [2.761956, -0.097863, 34.468785], [2.761956, -0.163105, 42.804056], [0.062544, 2.791879, 26.133514], [0.062544, 2.726637, 34.468785], [0.062544, 2.661395, 42.804056], [2.887044, 0.0, 21.965878], [2.887044, -0.065242, 30.301149], [2.887044, -0.130484, 38.63642], [2.887044, -0.195726, 46.971691], [5.586456, 2.759258, 30.301149], [5.586456, 2.694016, 38.63642], [5.586456, 2.628774, 46.971691]]}, "structure_after_relaxing_A": {"symbols": ["O", "O", "O", "O", "O", "O", "O", "O", "O", "O", "O", "O", "O", "O", "O", "O", "O", "O", "O", "O", "O", "O", "O", "O", "O", "O", "O", "O", "O", "O", "O", "O", "O", "Ti", "Ti", "Ti", "Ti", "Ti", "Ti", "Ti", "Ti", "Ti", "Ti", "Ti", "Ba", "Ba", "Ba", "Ba", "Ba", "Ba", "Ba", "Ba", "Ba", "Ba", "Ba", "O", "O", "O", "O", "O", "O", "O", "O", "O", "O", "O", "O", "O", "O", "O", "O", "O", "O", "O", "O", "O", "O", "O", "O", "O", "O", "O", "O", "O", "O", "O", "O", "O", "O", "O", "O", "O", "O", "O", "Sn", "Sn", "Sn", "Sn", "Sn", "Sn", "Sn", "Sn", "Sn", "Sn", "Sn", "Sn", "Sn", "Pb", "Pb", "Pb", "Pb", "Pb", "Pb", "Pb", "Pb", "Pb", "Pb", "Pb", "Pb", "Pb"], "cell": [[5.649, 0.0, 0.0], [0.0, 5.649, 0.0], [0.0, -0.212036, 49.055509]], "positions": [[1.354454, 1.181452, 48.971429], [1.412402, 1.412211, 7.987475], [1.471271, 1.429716, 15.978788], [4.236902, 1.412289, 7.987708], [4.299344, 1.390481, 15.982414], [1.378421, 4.077118, 48.93085], [1.412098, 4.236711, 7.987475], [1.473499, 4.217249, 15.975593], [4.236598, 4.236789, 7.987708], [4.298239, 4.253287, 15.97861], [0.014237, -0.02186, 1.98284], [0.000198, -4.3e-05, 9.98449], [0.014858, -0.011177, 17.979391], [2.794522, 2.822304, 2.017538], [2.824302, 2.824457, 9.98449], [2.825305, 2.825559, 17.974641], [1.388258, 1.358722, 3.990029], [1.412402, 1.412211, 11.981504], [1.369779, 1.378245, 19.968387], [4.255586, 1.359861, 3.977358], [4.236902, 1.412289, 11.981272], [4.195487, 1.42427, 19.947069], [1.425195, 4.184831, 4.001658], [1.412098, 4.236711, 11.981504], [1.358207, 4.237042, 19.98949], [4.208932, 4.185833, 3.987001], [4.236598, 4.236789, 11.981272], [4.177159, 4.214617, 19.970646], [5.644087, -0.01031, 5.99983], [5.648802, 4.3e-05, 13.978286], [2.823991, 2.810649, 5.990312], [2.824698, 2.824543, 13.978286], [2.856743, 2.723269, 21.954303], [-0.013384, 0.014434, -0.077224], [0.0, 0.0, 7.987592], [-0.092808, -0.00156, 15.976099], [2.8245, 2.8245, 7.987592], [2.728783, 2.824573, 15.980425], [-0.001466, 0.106239, 3.967752], [0.0, 0.0, 11.981388], [0.128744, 0.004142, 19.969751], [2.816114, 2.93442, 4.003401], [2.8245, 2.8245, 11.981388], [2.938604, 2.831596, 19.977695], [2.818099, 0.022021, 1.98589], [2.824537, -9e-06, 9.98449], [2.837929, -0.00256, 17.98026], [5.639404, 2.850217, 1.986264], [5.648963, 2.824491, 9.98449], [5.656667, 2.820685, 17.970298], [2.823568, 0.019803, 5.999389], [2.824463, 9e-06, 13.978286], [-0.003315, 2.842038, 5.999691], [3.7e-05, 2.824509, 13.978286], [0.051521, 2.840475, 21.946955], [1.169468, 1.655874, 24.107558], [1.135189, 1.60621, 32.282305], [1.142178, 1.533162, 40.659432], [3.999557, 1.146832, 24.087372], [3.959689, 1.055184, 32.487629], [3.966742, 0.989718, 40.837146], [4.244189, 1.359436, 0.0022], [1.687331, 4.484848, 23.906448], [1.689311, 4.43071, 32.282305], [1.687694, 4.357955, 40.593944], [4.498348, 3.977618, 24.124852], [4.513811, 3.879684, 32.487629], [4.520491, 3.806228, 40.801417], [4.285971, 4.25265, -0.056762], [0.202914, -0.180884, 26.144409], [0.220636, -0.097863, 34.468785], [0.202664, -0.301481, 42.813799], [2.649353, 2.963838, 26.142484], [2.603864, 2.726637, 34.468785], [2.624328, 2.772729, 42.803255], [1.695069, 1.091721, 28.254737], [1.689311, 1.022563, 36.655265], [1.718769, 0.913779, 44.929438], [4.518704, 1.646373, 28.093235], [4.513811, 1.573589, 36.44994], [4.52287, 1.50915, 44.778325], [1.142292, 3.919553, 28.365499], [1.135189, 3.847063, 36.655265], [1.110568, 3.745524, 45.029564], [3.949548, 4.484054, 28.174853], [3.959689, 4.398089, 36.44994], [3.940998, 4.337838, 44.863937], [5.511203, 0.01576, 21.951606], [5.442181, 0.030855, 30.302385], [5.428364, -0.130484, 38.63642], [5.52034, -0.126377, 46.980951], [3.032414, 2.671082, 30.303272], [3.045136, 2.694016, 38.63642], [2.980833, 2.491619, 46.937559], [0.025344, -0.011523, 24.059544], [0.0, -0.081553, 32.384967], [0.002412, -0.148661, 40.722988], [2.838696, 2.814671, 24.057994], [2.8245, 2.742947, 32.384967], [2.82836, 2.672696, 40.717098], [2.812686, 2.837303, -0.063126], [0.001303, -0.04444, 28.221627], [0.0, -0.114174, 36.552602], [-0.000947, -0.186847, 44.903912], [2.830682, 2.781979, 28.2213], [2.8245, 2.710326, 36.552602], [2.819088, 2.635144, 44.876206], [2.770878, -0.095641, 26.131679], [2.761956, -0.097863, 34.468785], [2.767122, -0.216524, 42.817695], [0.071536, 2.856306, 26.133039], [0.062544, 2.726637, 34.468785], [0.057716, 2.714459, 42.794291], [2.989722, 0.076776, 21.924778], [2.880232, -0.019632, 30.288806], [2.887044, -0.130484, 38.63642], [2.860923, -0.137342, 46.986194], [5.588505, 2.71967, 30.308929], [5.586456, 2.694016, 38.63642], [5.584265, 2.608169, 47.00266]]}}, "run_times": ["r²SCAN relaxation of a strained layer in the DFT code, 4 runs (20 atoms): 22 to 74 s each on 16 vCPUs (AMD EPYC, Intel Xeon).", "r²SCAN bands and permittivity of a strained layer in the DFT code, 2 runs (20 atoms): 106 to 188 s each on 16 vCPUs (Intel Xeon).", "r²SCAN, HSE06, dielectric-dependent hybrid and spin–orbit levels of a strained layer in the DFT code, 2 runs (20 atoms): 122 to 131 s each on 16 vCPUs (AMD EPYC).", "r²SCAN relaxation of the superlattice (120 atoms): 583 s on 16 vCPUs (AMD EPYC)."]}